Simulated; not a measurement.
{"formula": "La4RuTe3", "space_group": "P2/c", "property": "orbital make-up of the electronic states", "method": {"name": "r²SCAN+rVV10, with Löwdin's projections of the states", "program": "our DFT code", "known_error": "In our tests on 61 crystals, our DFT code and VASP agreed within 0.05 eV on a centre and 1 point on a share nine times in ten, but another choice of orbitals often changes a share by 10 to 60% of itself, and typically moves a centre by 0.1 eV, or by 0.3 for an early metal's d and 0.7 for a metal's p."}, "notes": ["Our DFT code projects the states on free atoms' orbitals, made orthogonal by Löwdin's method, and our own script averages over energy, so counts and shares are approximate.", "A shell's centre is the mean energy of the middle 80% of its filled states, over all its element's atoms, and its marks are the means around their 10% and 90% points. Its count includes its share of the bonds, so a formally empty shell has one too.", "Energies are from the Fermi level, and states are counted down to −12 eV, or −17 for La 5d, Te 5s and Te 5p. A shell may have gaps between its marks, so its centre is a mean and needn't be a level. Weight in a distant band can pull a mark far out, and the centre too.", "Densities of states are of both spins, and are converged to about 5%, except beside narrow peaks and in dips. Those at the Fermi level are averaged over about 0.1 eV, so beside a steep edge they take in its tail.", "The rest of the states lies in shells that aren't named, such as most elements' outer s, or in no orbital, as between the atoms. Most metals' empty p shells aren't projected on, so their neighbours' counts and shares take in part of that weight.", "The d shell of La is wide enough to take in part of the neighbours' states, so its weight in the filled states and at the Fermi level can be too high.", "The f shell of La is empty in the free atom, so its count is mixed in from other states, and its weight in the filled states and at the Fermi level depends much on the projection.", "These states are calculated without spin–orbit coupling, which would split Te 5p."], "values": {"filled_shells": {"La 5d": {"electrons_per_atom": 2.0, "centre_eV": -2.63, "lower_mark_eV": null, "upper_mark_eV": -0.3}, "La 4f": {"electrons_per_atom": 0.2, "centre_eV": -2.15, "lower_mark_eV": -3.6, "upper_mark_eV": -0.7}, "Ru 4d": {"electrons_per_atom": 7.4, "centre_eV": -2.08, "lower_mark_eV": -2.7, "upper_mark_eV": -1.6}, "Te 5s": {"electrons_per_atom": 1.6, "centre_eV": -11.75, "lower_mark_eV": -12.1, "upper_mark_eV": -11.4}, "Te 5p": {"electrons_per_atom": 4.5, "centre_eV": -3.47, "lower_mark_eV": -4.4, "upper_mark_eV": -2.3}}, "states_at_the_fermi_level_per_eV_per_atom": 0.27, "mean_states_per_eV_per_atom_in_ranges_from_the_fermi_level": {"−1.5 to 0 eV": 0.27, "−0.3 to 0 eV": 0.6, "0 to 0.3 eV": 0.53, "0 to 1.5 eV": 0.84}, "shares_at_the_fermi_level_percent": {"La 5d": 70, "La 4f": 6, "Te 5p": 6, "Ru 4d": 4, "the rest": 14}, "states_at_the_fermi_level_per_eV_per_atom_of_its_element": {"La 5d": 0.38, "La 4f": 0.034, "Ru 4d": 0.085, "Te 5s": 0.002, "Te 5p": 0.04}}, "structure": {"cell": {"a": 8.048, "b": 9.013, "c": 7.738, "beta": 110.48}, "sites": [["La", "4g", 0.2183, 0.1068, 0.4901], ["La", "4g", 0.2196, 0.3355, 0.9592], ["Ru", "2e", 0, 0.8644, 0.25], ["Te", "2e", 0, 0.3805, 0.25], ["Te", "2f", 0.5, 0.1236, 0.25], ["Te", "2f", 0.5, 0.6201, 0.25]], "relaxed_in": "r²SCAN+rVV10", "starting_structure": "a calculated one from the Alexandria database"}, "ground_state": {"method": "r²SCAN+rVV10", "program": "our DFT code", "energy_above_hull_meV_per_atom": 17, "magnetic_order": "none"}, "notes_on_the_results": {"notes": ["Part of La 5d lies far down, among the s bands, which pull its lower mark down to −6.5 eV, so that isn't given as a value.", "Within 1.5 eV of the Fermi level the density of states, per eV and atom and averaged over about 0.1 eV, is highest (1.90) at the upper end of that range. Unaveraged, it is under 0.002, as in a gap or a very light band, from about −1.13 to −0.53 eV."]}, "run_times": {"this_property": ["Our DFT code, r²SCAN+rVV10 single point with density of states (16 atoms, 100 k-points, 648-point k-mesh for the density of states): 2.3 min on 16 vCPUs (AMD EPYC)."]}}